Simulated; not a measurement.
{"formula": "Sr2PdP2", "space_group": "C2/m", "property": "relaxed structure and formation energy", "method": {"name": "r²SCAN", "program": "dft", "known_error": "On compounds other than oxides and halides in our tests, it missed measured formation enthalpies by 0.06 eV per atom and volumes by 1.6% on average. Its competing phases and elements may have used any of our builds. Put on one zero, their energies agreed within 0.13 meV per atom in nine of ten, but about one magnetic run in fifty ended in another state."}, "notes": ["A learned potential took the relaxation's first steps, and DFT finished it. No distortion of lower symmetry was looked for, except any that an order of spins or orbitals brings, so the crystal may be unstable against one.", "The hull is built from a list of measured and predicted phases of these elements, in the same method. Most of those were relaxed by a learned potential and then loosely by DFT, which in a few left the potential's cell as it was.", "In our tests the cohesive energies of 22 transition metals missed by 0.4 eV per atom on average, and a compound carries its elements' errors in proportion.", "The states at the Fermi level are averaged over about 0.1 eV.", "A label such as Sr1 counts that element's sites, in the structure's order.", "The formation energy is relative to fcc Sr (ferromagnetic in r²SCAN, unlike the real metal; the moments lower that metal by about 8 meV per Sr atom), fcc Pd (ferromagnetic in r²SCAN, unlike the real metal; the moments lower that metal by about 10 meV per Pd atom) and black P (measured enthalpies usually start from red P or else from white P, which lies higher).", "Our list of phases has no other structure of this formula, so none was compared."], "structure": {"cell": {"a": 11.371, "b": 4.099, "c": 10.854, "beta": 109.64}, "sites": [["Sr", "4i", 0.0878, 0, 0.404], ["Sr", "4i", 0.2989, 0, 0.8559], ["Pd", "4i", 0.4292, 0, 0.1761], ["P", "4i", 0.0362, 0, 0.9165], ["P", "4i", 0.3443, 0, 0.354]], "relaxed_in": "r²SCAN", "before_relaxation": {"source": "a calculated one from the Alexandria database", "space_group": "C2/m", "cell": {"a": 11.429, "b": 4.117, "c": 10.891, "beta": 109.82}, "sites": [["Sr", "4i", 0.0889, 0, 0.4043], ["Sr", "4i", 0.2985, 0, 0.8551], ["Pd", "4i", 0.429, 0, 0.1769], ["P", "4i", 0.0356, 0, 0.9165], ["P", "4i", 0.3451, 0, 0.3551]]}}, "values": {"formation_energy_eV_per_atom": -1.126, "energy_above_hull_meV_per_atom": 44, "cohesive_energy_eV_per_atom": 4.02, "band_gap_eV": 0.0, "states_at_fermi_level_per_eV_per_atom": 0.36, "unenhanced_sommerfeld_coefficient_mJ_per_K2_per_mol_of_atoms": 0.85, "density_g_per_cm3": 4.79, "volume_Å3_per_atom": 23.82, "magnetic_order": "none", "dimensions_of_bonding": 3, "is_polar": false, "nearest_neighbours_Å": {"P–P": 2.23, "Pd–P": 2.37, "Sr–P": 3.09}, "neighbours": {"Sr1": "6 P at 3.14 to 3.34 Å, 2 Pd at 3.25 Å and 1 Sr at 3.34 Å [distorted SrP₆ trigonal prism]", "Sr2": "7 P (2 at 3.09 and 5 at 3.27 Å) and 4 Pd (3 at 3.23 and 1 at 3.29 Å)", "Pd": "3 P (2 at 2.37 and 1 at 2.43 Å) [PdP₃ trigonal plane]", "P1": "1 P at 2.23 Å, 2 Pd at 2.37 Å and 6 Sr (5 at 3.27 and 1 at 3.29 Å)", "P2": "1 Pd at 2.43 Å and 7 Sr at 3.09 to 3.34 Å"}, "lowest_mixture_of_other_formulas": [{"formula": "SrPdP", "space_group": "P6_3/mmc", "share_of_atoms": 0.6, "formation_energy_eV_per_atom": -1.117, "structure_is_by_analogy": true}, {"formula": "SrP", "space_group": "P-62m", "share_of_atoms": 0.4, "formation_energy_eV_per_atom": -1.251, "structure_is_from": "the Materials Project"}], "energy_above_that_mixture_meV_per_atom": 44}, "notes_on_the_results": {"notes": ["Through its 6 P, Sr1 shares faces with 2 Sr, edges with 9 Sr and 2 Pd, and corners with 10 Sr (Sr–P–Sr 137 to 161°) and 3 Pd. Through its 7 P, Sr2 shares faces with 4 Sr, edges with 7 Sr and 4 Pd, and corners with 10 Sr and 4 Pd. Through its 3 P, Pd shares edges with 6 Sr, and corners with 7 Sr and 2 Pd (Pd–P–Pd 119°).", "The relaxed crystal is itself among the listed phases, one from Alexandria.", "No lower state came from starting with parallel or opposed spins."]}, "run_times": {"relaxation_and_ground_state": ["The learned potential PET-MAD, first guess at the structure, which DFT may not use (10 atoms): 12 s on 4 vCPUs (AMD EPYC).", "r²SCAN single point, 4 runs (10 atoms): from 13 s (162 k-points, light settings) to 20 s (192 k-points, light settings) on 4 vCPUs, summing to 71 s.", "r²SCAN single point, 8 runs: from 9 s (10 atoms, 162 k-points, spin-polarised, light settings) to 21 s (20 atoms, 96 k-points, spin-polarised, light settings) on 16 vCPUs (AMD EPYC), summing to 1.8 min.", "r²SCAN relaxation (10 atoms, 180 k-points, 6 steps): 17 s on 16 vCPUs (AMD EPYC).", "r²SCAN single point with band energies (10 atoms, 180 k-points, bands at 277 k-points): 14 s on 16 vCPUs (AMD EPYC).", "Together these used 42 vCPU-minutes."]}}